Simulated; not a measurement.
{"formula": "Zr3N4", "space_group": "I-43d", "property": "elastic stiffness", "method": {"name": "r²SCAN, from the stresses under strains of about 1% with the atoms relaxed, at 0 K", "program": "dft", "known_error": "In our tests of r²SCAN on semiconductors and insulators without moments, the bulk modulus was typically 6% from the measured one (167 crystals), and the shear modulus 4%, mostly too high (57)."}, "notes": ["The constants are the independent ones, in Voigt's notation.", "The first three moduli are a polycrystal's, as Hill's means of Reuss's and Voigt's bounds, and they give the sound speeds and the Debye temperature. The hydrostatic bulk modulus is a single crystal's, in the limit of zero pressure. The minimum conductivity is Cahill's estimate of what vibrations alone would carry in the same solid fully disordered, at high temperature, and isn't the crystal's.", "An elastically stable crystal can still have unstable vibrations.", "The remaining notes are on the crystal's structure and ground state.", "The measured crystal that matches it was made under high pressure, and may be only metastable at normal pressure.", "A real form can lie above another if it is made at high pressure or temperature. DFT can also misrank two forms, as r²SCAN puts rutile above anatase, and hcp Co above bcc."], "caution": "The crystal's structure or ground state is in some doubt; see the notes after the results.", "values": {"bulk_modulus_GPa": 194, "shear_modulus_GPa": 110, "young_modulus_GPa": 277, "poisson_ratio": 0.26, "elastically_stable": true, "elastic_constants_GPa": {"C11": 362, "C12": 110, "C44": 99.9}, "density_g_per_cm3": 7.03, "hydrostatic_bulk_modulus_GPa": 194, "bulk_modulus_bounds_GPa": [194, 194], "shear_modulus_bounds_GPa": [109, 110], "universal_anisotropy_index": 0.07, "bulk_over_shear_modulus": 1.77, "young_moduli_along_x_y_z_GPa": [311, 311, 311], "linear_compressibilities_along_x_y_z_per_TPa": [1.72, 1.72, 1.72], "longitudinal_sound_speed_km_per_s": 6.95, "transverse_sound_speed_km_per_s": 3.95, "mean_sound_speed_km_per_s": 4.39, "debye_temperature_K": 586, "minimum_lattice_thermal_conductivity_W_per_m_K": 1.7}, "measured": ["The measured bulk modulus is 217 ± 20 GPa, corrected for porosity, by picosecond laser ultrasonics, on a porous, oxygen-bearing polycrystal (quoted by Zerr, Science and Technology of Advanced Materials, 2026).", "Crystals usually soften as they warm, so a modulus that is measured at room temperature tends to lie below the true one at 0 K.", "Measured on Zr3N4 (Pnma): Young's modulus 171.5 GPa (film, mean of five paired hardness and modulus readings).", "Measured: bulk modulus 213 GPa (equation of state).", "Measured: density 7.15 g/cm³ (cubic (c-Zr3N4))."], "structure": {"cell": {"a": 6.777}, "sites": [["Zr", "12a", 0.375, 0, 0.25], ["N", "16c", 0.0645, 0.0645, 0.0645]], "relaxed_in": "r²SCAN", "starting_structure": "a measured one from the Crystallography Open Database"}, "ground_state": {"method": "r²SCAN", "program": "dft", "energy_above_hull_meV_per_atom": 61, "magnetic_order": "none"}, "notes_on_the_results": {"notes": ["The remaining notes are on the crystal's structure and ground state.", "The crystal lies 61 meV per atom above another structure of this formula, one from the Materials Project in space group Pnma.", "At its size, the gap in r²SCAN is typically 20 to 40% too narrow, by our tests, and can be under half the real one."]}, "run_times": {"this_property": ["r²SCAN relaxation in a fixed cell for the elastic constants, 2 runs (14 atoms, 5×5×5 k-mesh): 24 s (6 steps) and 32 s (7 steps) on 16 vCPUs (Intel Xeon).", "r²SCAN relaxation in a fixed cell for the elastic constants (14 atoms, 5×5×5 k-mesh, 3 steps): 19 s on 4 vCPUs (AMD EPYC).", "Together these used 16 vCPU-minutes."]}}